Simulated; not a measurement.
{"material": "amorphous Hf₂Y₂O₇ on InP", "family": "amorphous insulators on silicon, germanium and other cubic channels", "design": {"channel": "InP", "host": "Hf", "guest": "Y", "share": 0.5, "nitrogen": 0}, "what": "one periodic stack of amorphous Hf₂Y₂O₇ and InP(001), with two interfaces", "formula": "Hf24In48Y24O96P40", "method": "A stack is periodic, with two abrupt interfaces on InP(001), and has no native oxide, interlayer, hydrogen or fixed charge. Both of the channel's faces end in In. The insulator has just enough extra anions to take the electrons of the faces' cut bonds. The insulator was melted and quenched between the faces by the learned potential PET-MAD, with every mass set to 25 u, under restraints that keep the channel whole, its back bonds free of anions, the anions apart and the film unpolarised. Then r²SCAN relaxed it for up to about eight steps at one k-point, with the channel's inner planes held, and lined up the two sides by the potentials at their atoms. The insulator's edges are medians over 6 cells of the glass alone, which PET-MAD quenched and r²SCAN relaxed. They are from PBE0 with 1/ε∞ of exact exchange, in one snapshot of PET-MAD's zero-point and 300 K vibrations. The channel's edges are HSE06's at r²SCAN's lattice, with the valence edge raised as spin–orbit coupling raises r²SCAN's. The code is our DFT code, but for the channel's lattice and spin–orbit shift and the glass's ε∞, which are VASP's.", "check_against_measurements": {"summary": "This method failed its check, against internal photoemission from one group on 12 channels and photoemission from seven groups on silicon. Between channels, a change in the insulator's conduction edge over the channel's valence edge was 0.68 eV off (root mean square), where 0.5 was allowed and predicting no change gives 0.70. A change of insulator was 0.69 eV off for electrons, against 0.64, and 0.87 for holes, against 0.92. Without silica, both were about twice as far off as predicting no change. Against internal photoemission, the conduction edges of insulators other than silica lay 0.5 eV too low on silicon, on average, and 0.5 eV too high on germanium. Barriers for holes were 0.7 eV too high on average, and Al₂O₃'s and HfO₂'s on silicon 0.9 to 2.3 eV too high. Nine of the alloy channels weren't compared, SiGe among them. The channel's gap, which the barrier for electrons subtracts, is unchecked, as are the density, the permittivity and the bonds.", "properties": {}}, "caveats": ["The potential feels no long-range field, and it sets where the ions near the interface end up, and so the interface's dipole. Melting eight pairs again in r²SCAN moved their mean barriers by up to 0.7 eV, and the standard errors leave that out.", "A stack has a gap if r²SCAN gives it over 0.3 eV at its one k-point. The others are averaged in, and the mean is unsound if they are the majority.", "By our own rule, a cell is partly crystallised if its cations' strongest Bragg peak is over half a perfect crystal's. Glassy ones have 0.15 to 0.4 of it, and some lie between.", "The hybrid's gaps of these glasses can miss those of real films by about 2 eV either way. Silica's is 9.9 eV against a measured 8.9 (Afanas'ev and Stesmans, 2000)."], "this_stack": {"electron_barrier_ev": 2.795, "hole_barrier_ev": 2.06, "r2scan_gap_at_one_k_point_ev": 1.809}, "mean_of_all_stacks": {"electron_barrier_ev": 2.709, "hole_barrier_ev": 2.146, "percent_with_a_gap": 100.0}, "partly_crystallised": false, "strongest_bragg_peak_of_the_cations": 0.188, "mean_atom_of_the_channel_faces": {"bonds_to_insulator_anions": 2.375, "bonds_to_insulator_cations": 0.125, "bonds_along_the_face": 0.0, "share_with_under_four_bonds": 0.0}, "largest_force_left_ev_angstrom": 0.315, "quench_ps": 14.1, "structure_from_learned_potential": {"lattice_angstrom": [[11.81, 0.0, 0.0], [0.0, 11.81, 0.0], [0.0, 0.0, 31.532]], "sites_fractional": [["In", 0.0424, 0.0499, 0.4758], ["In", 0.2751, 0.2456, 0.482], ["In", 0.9825, 0.4635, 0.4698], ["In", 0.2899, 0.7759, 0.4703], ["In", 0.5204, 0.0175, 0.4577], ["In", 0.7434, 0.2491, 0.4623], ["In", 0.4819, 0.4986, 0.482], ["In", 0.732, 0.7259, 0.4575], ["P", 0.1318, 0.3636, 0.4248], ["P", 0.375, 0.136, 0.4202], ["P", 0.1326, 0.8881, 0.4294], ["P", 0.3785, 0.6236, 0.424], ["P", 0.6113, 0.3799, 0.4223], ["P", 0.8847, 0.1237, 0.4243], ["P", 0.6269, 0.8716, 0.4154], ["P", 0.8872, 0.6171, 0.4217], ["In", 0.0041, 0.2539, 0.3748], ["In", 0.2518, 0.0036, 0.3753], ["In", 0.0071, 0.7559, 0.3771], ["In", 0.2453, 0.4987, 0.3772], ["In", 0.5017, 0.2544, 0.373], ["In", 0.7574, 0.0033, 0.374], ["In", 0.4949, 0.7447, 0.3729], ["In", 0.7481, 0.4971, 0.3756], ["P", 0.125, 0.125, 0.3277], ["P", 0.375, 0.375, 0.3277], ["P", 0.125, 0.625, 0.3277], ["P", 0.375, 0.875, 0.3277], ["P", 0.625, 0.125, 0.3277], ["P", 0.875, 0.375, 0.3277], ["P", 0.625, 0.625, 0.3277], ["P", 0.875, 0.875, 0.3277], ["In", 0.0, 0.0, 0.2809], ["In", 0.25, 0.25, 0.2809], ["In", 0.0, 0.5, 0.2809], ["In", 0.25, 0.75, 0.2809], ["In", 0.5, 0.0, 0.2809], ["In", 0.75, 0.25, 0.2809], ["In", 0.5, 0.5, 0.2809], ["In", 0.75, 0.75, 0.2809], ["P", 0.125, 0.375, 0.2341], ["P", 0.375, 0.125, 0.2341], ["P", 0.125, 0.875, 0.2341], ["P", 0.375, 0.625, 0.2341], ["P", 0.625, 0.375, 0.2341], ["P", 0.875, 0.125, 0.2341], ["P", 0.625, 0.875, 0.2341], ["P", 0.875, 0.625, 0.2341], ["In", 0.0, 0.25, 0.1873], ["In", 0.25, 0.0, 0.1873], ["In", 0.0, 0.75, 0.1873], ["In", 0.25, 0.5, 0.1873], ["In", 0.5, 0.25, 0.1873], ["In", 0.75, 0.0, 0.1873], ["In", 0.5, 0.75, 0.1873], ["In", 0.75, 0.5, 0.1873], ["P", 0.125, 0.125, 0.1404], ["P", 0.375, 0.375, 0.1404], ["P", 0.125, 0.625, 0.1404], ["P", 0.375, 0.875, 0.1404], ["P", 0.625, 0.125, 0.1404], ["P", 0.875, 0.375, 0.1404], ["P", 0.625, 0.625, 0.1404], ["P", 0.875, 0.875, 0.1404], ["In", 0.9998, 0.9974, 0.0942], ["In", 0.2477, 0.253, 0.0954], ["In", 0.9973, 0.5052, 0.0941], ["In", 0.2568, 0.7494, 0.0911], ["In", 0.4977, 0.0026, 0.0934], ["In", 0.7428, 0.2573, 0.0947], ["In", 0.4957, 0.5081, 0.094], ["In", 0.7531, 0.7506, 0.0915], ["P", 0.1302, 0.3831, 0.0491], ["P", 0.3714, 0.1321, 0.0464], ["P", 0.1326, 0.8828, 0.0436], ["P", 0.3874, 0.6321, 0.0405], ["P", 0.633, 0.3985, 0.0488], ["P", 0.869, 0.1261, 0.0522], ["P", 0.6292, 0.8869, 0.0468], ["P", 0.8817, 0.6265, 0.0437], ["In", 0.9813, 0.2699, 0.0113], ["In", 0.2113, 0.0516, 0.0005], ["In", 0.0404, 0.7275, 0.0013], ["In", 0.2647, 0.4897, 0.9989], ["In", 0.4949, 0.2755, 0.0101], ["In", 0.7609, 0.0036, 0.0001], ["In", 0.5331, 0.7554, 0.9945], ["In", 0.747, 0.5174, 0.9896], ["O", 0.6199, 0.3484, 0.7222], ["O", 0.3203, 0.4828, 0.799], ["O", 0.8877, 0.4774, 0.8501], ["Y", 0.1302, 0.0773, 0.8164], ["Y", 0.5575, 0.2075, 0.5504], ["O", 0.7298, 0.8768, 0.592], ["O", 0.0165, 0.671, 0.7007], ["O", 0.0765, 0.4863, 0.529], ["O", 0.9812, 0.9398, 0.7535], ["Y", 0.8806, 0.7809, 0.7439], ["O", 0.0067, 0.5509, 0.6262], ["O", 0.8606, 0.5809, 0.5401], ["O", 0.2538, 0.9607, 0.7838], ["O", 0.0408, 0.0047, 0.8707], ["O", 0.2566, 0.0546, 0.9382], ["O", 0.1334, 0.9657, 0.616], ["O", 0.1964, 0.885, 0.6995], ["Hf", 0.3436, 0.9273, 0.9135], ["Hf", 0.6982, 0.8304, 0.8427], ["O", 0.227, 0.2679, 0.618], ["Y", 0.1019, 0.2005, 0.9117], ["Y", 0.1065, 0.8454, 0.5584], ["O", 0.3707, 0.0001, 0.6527], ["O", 0.2025, 0.2108, 0.8528], ["O", 0.4071, 0.6019, 0.5319], ["O", 0.1527, 0.1264, 0.7006], ["Hf", 0.7844, 0.7286, 0.5631], ["O", 0.7176, 0.3303, 0.8762], ["Y", 0.1023, 0.131, 0.5742], ["Hf", 0.5002, 0.3742, 0.9181], ["Y", 0.3502, 0.3192, 0.8335], ["Y", 0.8497, 0.0244, 0.892], ["O", 0.6394, 0.5263, 0.8267], ["Y", 0.1877, 0.7735, 0.7578], ["O", 0.4326, 0.4698, 0.874], ["Y", 0.5757, 0.1219, 0.8429], ["Y", 0.457, 0.5993, 0.819], ["O", 0.5443, 0.7823, 0.8223], ["O", 0.6671, 0.9633, 0.8749], ["O", 0.415, 0.8992, 0.4935], ["O", 0.7997, 0.6795, 0.6288], ["O", 0.8642, 0.607, 0.773], ["O", 0.833, 0.383, 0.4974], ["Y", 0.9425, 0.4851, 0.7144], ["Y", 0.061, 0.8087, 0.8737], ["Hf", 0.3692, 0.3683, 0.6307], ["O", 0.9714, 0.006, 0.5357], ["Y", 0.7807, 0.9995, 0.5417], ["O", 0.2637, 0.6133, 0.7239], ["O", 0.4399, 0.8474, 0.9538], ["O", 0.0883, 0.383, 0.9235], ["O", 0.1204, 0.1878, 0.5056], ["Hf", 0.7712, 0.2484, 0.7134], ["O", 0.7105, 0.688, 0.8826], ["O", 0.6219, 0.9684, 0.6672], ["Hf", 0.9655, 0.7226, 0.6403], ["Y", 0.4563, 0.6602, 0.596], ["O", 0.9449, 0.7772, 0.578], ["O", 0.2332, 0.8276, 0.8898], ["O", 0.967, 0.1282, 0.6297], ["Y", 0.8663, 0.2867, 0.832], ["O", 0.9016, 0.1277, 0.7167], ["O", 0.9787, 0.1635, 0.7995], ["O", 0.6896, 0.6886, 0.9734], ["O", 0.2978, 0.2847, 0.7615], ["O", 0.5982, 0.2596, 0.9571], ["O", 0.4701, 0.1382, 0.707], ["O", 0.1333, 0.7458, 0.6224], ["O", 0.0438, 0.7399, 0.8018], ["Hf", 0.7616, 0.271, 0.9348], ["Hf", 0.7322, 0.5136, 0.8775], ["O", 0.3302, 0.7381, 0.7986], ["O", 0.8307, 0.8954, 0.9571], ["O", 0.7712, 0.8999, 0.7893], ["O", 0.579, 0.7072, 0.6515], ["O", 0.8894, 0.8542, 0.6716], ["Hf", 0.4105, 0.8904, 0.8064], ["O", 0.1962, 0.7023, 0.5212], ["O", 0.519, 0.0177, 0.7916], ["Hf", 0.2467, 0.5383, 0.5371], ["O", 0.4807, 0.2459, 0.6172], ["O", 0.85, 0.3561, 0.9787], ["O", 0.9921, 0.3073, 0.588], ["O", 0.0805, 0.1547, 0.9792], ["O", 0.7862, 0.4143, 0.5923], ["O", 0.3634, 0.3892, 0.6936], ["O", 0.3491, 0.8425, 0.5826], ["Hf", 0.2389, 0.4469, 0.7462], ["O", 0.4172, 0.9811, 0.8618], ["O", 0.1306, 0.5861, 0.9732], ["Y", 0.19, 0.5924, 0.6586], ["Hf", 0.0292, 0.5358, 0.9238], ["Y", 0.6146, 0.9591, 0.7388], ["Hf", 0.8374, 0.2405, 0.616], ["Y", 0.6903, 0.5011, 0.7591], ["O", 0.1256, 0.4323, 0.6929], ["O", 0.6475, 0.1056, 0.4948], ["O", 0.6472, 0.4682, 0.9329], ["O", 0.8308, 0.3582, 0.7614], ["O", 0.9927, 0.7343, 0.9372], ["O", 0.3178, 0.4109, 0.5027], ["O", 0.4922, 0.492, 0.625], ["O", 0.395, 0.1495, 0.5223], ["Y", 0.0181, 0.005, 0.6844], ["Hf", 0.9942, 0.5756, 0.8131], ["O", 0.5783, 0.3808, 0.5256], ["O", 0.7112, 0.1169, 0.7491], ["O", 0.707, 0.2023, 0.6554], ["O", 0.8972, 0.3289, 0.6734], ["O", 0.5222, 0.5798, 0.7528], ["Y", 0.4544, 0.6998, 0.71], ["Hf", 0.8171, 0.7439, 0.9307], ["O", 0.8569, 0.5615, 0.9314], ["O", 0.9126, 0.2157, 0.8985], ["O", 0.6518, 0.5853, 0.4856], ["O", 0.77, 0.8248, 0.5105], ["O", 0.3914, 0.3859, 0.9692], ["Hf", 0.7134, 0.4827, 0.5312], ["Hf", 0.3759, 0.9829, 0.546], ["Y", 0.3046, 0.0375, 0.7197], ["O", 0.0711, 0.6097, 0.8704], ["O", 0.2723, 0.509, 0.5995], ["Hf", 0.7075, 0.8222, 0.6552], ["O", 0.6502, 0.613, 0.5719], ["O", 0.7638, 0.1084, 0.9471], ["O", 0.7036, 0.7988, 0.7184], ["O", 0.7772, 0.1206, 0.8318], ["Hf", 0.5173, 0.0871, 0.6442], ["O", 0.2108, 0.9952, 0.5385], ["Hf", 0.8627, 0.0573, 0.7745], ["Y", 0.6767, 0.5288, 0.6393], ["Y", 0.0877, 0.2683, 0.664], ["O", 0.8639, 0.8333, 0.8744], ["Hf", 0.9581, 0.4678, 0.5757], ["O", 0.0794, 0.4794, 0.7739], ["Hf", 0.4677, 0.2851, 0.7373], ["O", 0.5036, 0.261, 0.7976], ["O", 0.3424, 0.7108, 0.6522], ["O", 0.7487, 0.1667, 0.5691], ["Hf", 0.2634, 0.8675, 0.6394], ["O", 0.77, 0.5333, 0.6972], ["O", 0.4395, 0.8714, 0.7366], ["O", 0.4665, 0.2399, 0.8831], ["O", 0.5161, 0.0374, 0.5821]]}, "structure_after_r2scan": {"lattice_angstrom": [[11.81, 0.0, 0.0], [0.0, 11.81, 0.0], [0.0, 0.0, 31.532]], "sites_fractional": [["In", 0.0351, 0.0348, 0.4757], ["In", 0.2593, 0.2369, 0.4816], ["In", 0.9707, 0.4558, 0.4716], ["In", 0.2793, 0.7642, 0.4702], ["In", 0.5095, 0.0079, 0.4576], ["In", 0.7345, 0.2398, 0.4629], ["In", 0.4716, 0.4906, 0.4827], ["In", 0.7217, 0.7162, 0.4583], ["P", 0.1244, 0.3613, 0.4258], ["P", 0.3687, 0.132, 0.4204], ["P", 0.1276, 0.8797, 0.4281], ["P", 0.3751, 0.6176, 0.4239], ["P", 0.6057, 0.3743, 0.423], ["P", 0.8795, 0.1188, 0.4245], ["P", 0.6229, 0.8667, 0.4158], ["P", 0.8811, 0.6117, 0.423], ["In", 0.9996, 0.2496, 0.3755], ["In", 0.2477, 0.9989, 0.3754], ["In", 0.0019, 0.7502, 0.3774], ["In", 0.2409, 0.4943, 0.3775], ["In", 0.4977, 0.2496, 0.3732], ["In", 0.7538, 0.9998, 0.3744], ["In", 0.4912, 0.7411, 0.3731], ["In", 0.7436, 0.492, 0.3762], ["P", 0.125, 0.125, 0.3277], ["P", 0.375, 0.375, 0.3277], ["P", 0.125, 0.625, 0.3277], ["P", 0.375, 0.875, 0.3277], ["P", 0.625, 0.125, 0.3277], ["P", 0.875, 0.375, 0.3277], ["P", 0.625, 0.625, 0.3277], ["P", 0.875, 0.875, 0.3277], ["In", 0.0, 0.0, 0.2809], ["In", 0.25, 0.25, 0.2809], ["In", 0.0, 0.5, 0.2809], ["In", 0.25, 0.75, 0.2809], ["In", 0.5, 0.0, 0.2809], ["In", 0.75, 0.25, 0.2809], ["In", 0.5, 0.5, 0.2809], ["In", 0.75, 0.75, 0.2809], ["P", 0.125, 0.375, 0.2341], ["P", 0.375, 0.125, 0.2341], ["P", 0.125, 0.875, 0.2341], ["P", 0.375, 0.625, 0.2341], ["P", 0.625, 0.375, 0.2341], ["P", 0.875, 0.125, 0.2341], ["P", 0.625, 0.875, 0.2341], ["P", 0.875, 0.625, 0.2341], ["In", 0.0, 0.25, 0.1873], ["In", 0.25, 0.0, 0.1873], ["In", 0.0, 0.75, 0.1873], ["In", 0.25, 0.5, 0.1873], ["In", 0.5, 0.25, 0.1873], ["In", 0.75, 0.0, 0.1873], ["In", 0.5, 0.75, 0.1873], ["In", 0.75, 0.5, 0.1873], ["P", 0.125, 0.125, 0.1404], ["P", 0.375, 0.375, 0.1404], ["P", 0.125, 0.625, 0.1404], ["P", 0.375, 0.875, 0.1404], ["P", 0.625, 0.125, 0.1404], ["P", 0.875, 0.375, 0.1404], ["P", 0.625, 0.625, 0.1404], ["P", 0.875, 0.875, 0.1404], ["In", 0.9957, 0.0024, 0.0928], ["In", 0.2487, 0.2497, 0.0949], ["In", 0.9958, 0.5049, 0.0938], ["In", 0.2549, 0.7494, 0.0913], ["In", 0.4993, 0.0006, 0.0934], ["In", 0.748, 0.2525, 0.0929], ["In", 0.4951, 0.5082, 0.094], ["In", 0.7525, 0.7488, 0.0913], ["P", 0.1296, 0.3818, 0.0499], ["P", 0.37, 0.1258, 0.0454], ["P", 0.1267, 0.8768, 0.0436], ["P", 0.3865, 0.6337, 0.0407], ["P", 0.63, 0.3959, 0.0488], ["P", 0.8784, 0.1349, 0.0467], ["P", 0.6263, 0.8815, 0.0459], ["P", 0.873, 0.6191, 0.0423], ["In", 0.9925, 0.2874, 0.9998], ["In", 0.2122, 0.0387, 0.0002], ["In", 0.0298, 0.7227, 0.0013], ["In", 0.2622, 0.4905, 0.0016], ["In", 0.4892, 0.2755, 0.0108], ["In", 0.7664, 0.9944, 0.0019], ["In", 0.5268, 0.7544, 0.9922], ["In", 0.731, 0.5109, 0.9871], ["O", 0.6038, 0.33, 0.7304], ["O", 0.3607, 0.4232, 0.7836], ["O", 0.877, 0.459, 0.8491], ["Y", 0.1231, 0.066, 0.8167], ["Y", 0.5403, 0.1943, 0.55], ["O", 0.7172, 0.8641, 0.593], ["O", 0.0097, 0.6557, 0.7016], ["O", 0.0645, 0.4727, 0.5308], ["O", 0.9746, 0.9189, 0.7535], ["Y", 0.8655, 0.7648, 0.7456], ["O", 0.9921, 0.5341, 0.6272], ["O", 0.8479, 0.5677, 0.541], ["O", 0.2392, 0.9432, 0.7842], ["O", 0.0373, 0.9938, 0.8726], ["O", 0.2378, 0.0256, 0.9357], ["O", 0.1185, 0.9543, 0.6145], ["O", 0.1792, 0.8766, 0.7], ["Hf", 0.3335, 0.9115, 0.9079], ["Hf", 0.6664, 0.8227, 0.8415], ["O", 0.2153, 0.2603, 0.6159], ["Y", 0.0883, 0.1694, 0.9125], ["Y", 0.0978, 0.8248, 0.5593], ["O", 0.351, 0.9928, 0.6541], ["O", 0.1875, 0.1993, 0.8555], ["O", 0.395, 0.5918, 0.5331], ["O", 0.1299, 0.1139, 0.6959], ["Hf", 0.7717, 0.7161, 0.5643], ["O", 0.7113, 0.318, 0.8785], ["Y", 0.0751, 0.1112, 0.5719], ["Hf", 0.4864, 0.3685, 0.9177], ["Y", 0.3426, 0.2869, 0.8355], ["Y", 0.839, 0.0057, 0.8939], ["O", 0.622, 0.5009, 0.8274], ["Y", 0.1621, 0.7686, 0.7569], ["O", 0.4011, 0.4469, 0.8716], ["Y", 0.5666, 0.094, 0.8472], ["Y", 0.446, 0.5738, 0.8179], ["O", 0.507, 0.7499, 0.8356], ["O", 0.6555, 0.94, 0.8828], ["O", 0.4021, 0.8905, 0.4934], ["O", 0.784, 0.6666, 0.6299], ["O", 0.8584, 0.5859, 0.7726], ["O", 0.823, 0.3718, 0.4989], ["Y", 0.9301, 0.4653, 0.7158], ["Y", 0.0523, 0.7941, 0.8724], ["Hf", 0.3557, 0.3541, 0.6304], ["O", 0.951, 0.9983, 0.5343], ["Y", 0.7636, 0.9877, 0.5425], ["O", 0.2523, 0.5807, 0.7237], ["O", 0.4266, 0.8326, 0.9493], ["O", 0.0554, 0.3634, 0.937], ["O", 0.105, 0.1776, 0.505], ["Hf", 0.7558, 0.2307, 0.7167], ["O", 0.7075, 0.6763, 0.8777], ["O", 0.6044, 0.9573, 0.6651], ["Hf", 0.9507, 0.7062, 0.6413], ["Y", 0.4391, 0.6465, 0.5989], ["O", 0.9331, 0.7616, 0.5789], ["O", 0.2354, 0.8156, 0.8744], ["O", 0.9426, 0.1106, 0.6286], ["Y", 0.8538, 0.2672, 0.8335], ["O", 0.8768, 0.1002, 0.7176], ["O", 0.9657, 0.1425, 0.8005], ["O", 0.6801, 0.684, 0.9706], ["O", 0.269, 0.2363, 0.7594], ["O", 0.589, 0.2599, 0.957], ["O", 0.4591, 0.1239, 0.7087], ["O", 0.1182, 0.7335, 0.624], ["O", 0.0324, 0.7207, 0.804], ["Hf", 0.7521, 0.2531, 0.9358], ["Hf", 0.7218, 0.5028, 0.8768], ["O", 0.3258, 0.7158, 0.7855], ["O", 0.8352, 0.8833, 0.9586], ["O", 0.773, 0.8765, 0.793], ["O", 0.5641, 0.6958, 0.6529], ["O", 0.8759, 0.8367, 0.6723], ["Hf", 0.3979, 0.8661, 0.8063], ["O", 0.1836, 0.6868, 0.5195], ["O", 0.5576, 0.9417, 0.8043], ["Hf", 0.2357, 0.525, 0.5376], ["O", 0.4673, 0.2337, 0.6163], ["O", 0.8308, 0.3497, 0.978], ["O", 0.9758, 0.2916, 0.5895], ["O", 0.0846, 0.1455, 0.9805], ["O", 0.7714, 0.4009, 0.5934], ["O", 0.3464, 0.3595, 0.6934], ["O", 0.3217, 0.8321, 0.5819], ["Hf", 0.2259, 0.4146, 0.7435], ["O", 0.4012, 0.9838, 0.8576], ["O", 0.1248, 0.5798, 0.974], ["Y", 0.1749, 0.5787, 0.6601], ["Hf", 0.0185, 0.5255, 0.9271], ["Y", 0.5975, 0.9564, 0.7375], ["Hf", 0.8159, 0.228, 0.6178], ["Y", 0.681, 0.4869, 0.76], ["O", 0.1108, 0.4118, 0.6928], ["O", 0.6352, 0.0964, 0.495], ["O", 0.6232, 0.4739, 0.9291], ["O", 0.8225, 0.3409, 0.7625], ["O", 0.9876, 0.7194, 0.9361], ["O", 0.3075, 0.4007, 0.503], ["O", 0.4778, 0.4797, 0.6272], ["O", 0.3752, 0.1378, 0.5223], ["Y", 0.9983, 0.9899, 0.6832], ["Hf", 0.9869, 0.5548, 0.8143], ["O", 0.5657, 0.3682, 0.5255], ["O", 0.6965, 0.105, 0.7554], ["O", 0.6875, 0.1943, 0.6585], ["O", 0.8828, 0.3089, 0.6755], ["O", 0.5262, 0.5847, 0.7534], ["Y", 0.4244, 0.6914, 0.7167], ["Hf", 0.81, 0.7359, 0.9286], ["O", 0.8462, 0.5533, 0.9305], ["O", 0.903, 0.1959, 0.9001], ["O", 0.6419, 0.5752, 0.4863], ["O", 0.755, 0.8124, 0.512], ["O", 0.3831, 0.3834, 0.9697], ["Hf", 0.6994, 0.4715, 0.5322], ["Hf", 0.3543, 0.9724, 0.5449], ["Y", 0.282, 0.0394, 0.7209], ["O", 0.0652, 0.5851, 0.8718], ["O", 0.2611, 0.5011, 0.6003], ["Hf", 0.6915, 0.8104, 0.6559], ["O", 0.6364, 0.5998, 0.5726], ["O", 0.7458, 0.091, 0.9474], ["O", 0.6914, 0.8005, 0.7196], ["O", 0.7662, 0.0988, 0.8353], ["Hf", 0.4978, 0.0753, 0.6442], ["O", 0.1877, 0.9777, 0.5338], ["Hf", 0.8507, 0.034, 0.777], ["Y", 0.6608, 0.5193, 0.6405], ["Y", 0.0707, 0.2551, 0.6592], ["O", 0.86, 0.8237, 0.875], ["Hf", 0.9432, 0.4524, 0.5765], ["O", 0.0793, 0.4573, 0.7775], ["Hf", 0.4486, 0.2695, 0.742], ["O", 0.477, 0.2002, 0.7981], ["O", 0.326, 0.7037, 0.6548], ["O", 0.7265, 0.1535, 0.5713], ["Hf", 0.2468, 0.8588, 0.6406], ["O", 0.7593, 0.5146, 0.6974], ["O", 0.4274, 0.8762, 0.74], ["O", 0.4632, 0.227, 0.8844], ["O", 0.4934, 0.0243, 0.5821]]}, "definitions": "The barrier for holes is the channel's valence edge less the insulator's, and that for electrons is the insulator's conduction edge less the channel's. By our own rule, the glass's valence edge passes over one filled level for every 20 anions, which in oxides usually puts it 0.2 to 0.7 eV under the highest, and with nitrogen can put it further. Its conduction edge passes over up to as many empty levels that are spread over fewer than ten atoms.", "run_times": ["r²SCAN and HSE06 on the channel's crystal in our DFT code (8 atoms): 28 s on 16 vCPUs (AMD EPYC).", "melt, quench and vibrations of the glass with PET-MAD, 6 runs (99 atoms): 831 to 927 s each on 4 vCPUs (Intel Xeon).", "r²SCAN relaxation of the glass in our DFT code, 6 runs (99 atoms): 112 to 301 s each on 16 vCPUs (AMD EPYC, Intel Xeon).", "levels of the glass in our DFT code, once with HSE06 and twice with dielectric-dependent PBE0, 6 runs (99 atoms): 342 to 863 s each on 16 vCPUs (AMD EPYC, Intel Xeon).", "melt and quench of the insulator on the channel with PET-MAD, 10 runs (232 atoms): 573 to 1,317 s each on 16 vCPUs (AMD EPYC, Intel Xeon).", "r²SCAN relaxation of the stack in our DFT code, 10 runs (232 atoms): 196 to 885 s each on 16 vCPUs (AMD EPYC, Intel Xeon)."]}